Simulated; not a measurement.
{"step": "SiF2I* → SiFI* + F*", "face": "hexagonal MoSi₂(10-11)", "about": "Part of a network of reactions for the thermal atomic layer deposition of MoSi2 on itself. The slab was cut from the crystal at rev-vdW-DF2's lattice (a = 4.612, c = 6.600 Å), and is 6.8 Å thick, with its lowest 45% of atoms held and Si outermost. In rev-vdW-DF2 it had the lowest surface energy, by only 0.7%, of 24 endings of 6 low-index faces that aren't polar, each in its smallest cell, at chemical potentials midway between those of the film's equilibria with its two neighbouring solids. In rev-vdW-DF2's tests of this slab with Cl, CO and an adatom, a finer k-mesh than the energies' moved an energy of adsorption by up to 0.02 eV (1.5%), a wider cell (where the site was the same) by 0.02 eV (1.3%), and more held layers by 0.03 eV (2.0%), where the percentages are of those energies' mean size. The solid MoSi2 of a cycle's reactions is the usual form, against which this one's static energy is +0.028 eV an atom in rev-vdW-DF2. The film is taken to be this form of the crystal, though it may grow in another, or be amorphous.", "method": "Plane-wave PAW DFT in our DFT code. rev-vdW-DF2 made the structures and vibrations, from starts that learned potentials proposed, and r²SCAN+rVV10, optB88-vdW and RPBE are single points on those structures. optB88-vdW is close kin to rev-vdW-DF2, so their agreement shows little, and RPBE has no dispersion, so it binds large fragments too weakly. A star marks what is adsorbed. Each fragment is alone in its cell on a clean face, where a film that grows is crowded and rough. Energies are electronic, with no zero-point energy unless they say so. The slab is Mo18Si42, with its lowest 27 atoms held, in a cell of 1.07 nm² by 22.5 Å, with a dipole correction. Its k-mesh is 2×2 shifted for structures and 3×3 for energies, which are extrapolated from a Gaussian smearing of 0.2 eV. Each energy had a search for lower electronic states. rev-vdW-DF2's also tested for a magnet, and the other methods have spin only where it found one. Wavenumbers are with the slab held still, so by the reduced mass the stretch of a bond to one of its atoms is too low, by up to about half where that atom is much the lighter. Reactants and products are each at their lowest found, and apart, from runs that aren't among those timed here. Atoms count as bonded within 1.22 times the sum of their covalent radii plus 0.1 Å, and hollows of different stacking aren't told apart.", "search": "The learned potential PET-MAD began 18 scans and 40 guesses with the bonds half made, and refined the lowest, which it also tried at 24 other places. Another learned potential climbed from 32 copies of the lowest tops. DFT tried 3 of the lowest paths, and a lower one may exist. Moves between sites and conformers are taken to be faster than the step. One calculator jumped between all these structures, which is the likely cause of any warning on its trajectory's energy.", "known_errors": ["Against 15 barriers of small molecules on Ru, Rh, Ir and NiAl, derived from measurements (three are those of functionals that match molecular beams, one of them RPBE), the mean absolute error was 0.41 eV (46% of the mean size) in rev-vdW-DF2, 0.50 (55%) in r²SCAN+rVV10, 0.35 (39%) in optB88-vdW and 0.16 (18%) in RPBE. On average rev-vdW-DF2 put the 7 from the gas 0.56 eV (77%) too low, the 5 splittings on the surface 0.29 eV (31%) too low and the 3 recombinations 0.28 eV (22%) too high. In rev-vdW-DF2, 29 differences between them of over 0.2 eV (0.87 on average) were 58% off, and 86% had the right sign. So rev-vdW-DF2 missed our pass mark (0.2 eV and 25%, with differences under 50% off and 85% right in sign). RPBE met it. Trends between faces are barely tested. No measured case had a halogen, a precursor or a large ligand, or was on Mo or a silicide.", "A random 162 steps were searched again on PET-MAD alone, about three times as hard and from another seed. In rev-vdW-DF2 its top was over 0.1 eV lower (about 14% of a typical barrier) in 24, and that much higher in 11. Only 10 of the lower ones were converged saddles that lead to the products, and those were at most 0.5 eV lower.", "As a test of the program alone, VASP made r²SCAN+rVV10 single points on the same structures for 1099 steps of smaller fragments without spin. Its barriers differed from our DFT code's by a mean 0.004 eV (0.6% of their mean size), and by at most 0.03."], "outcome": "The top is a saddle that was converged on DFT's forces, with a negative curvature along its mode. DFT relaxations from its two sides gave the structures before and after it. Those could stop at 0.05 eV/Å, so either may be a shelf and no true minimum.", "top_above_the_reactants_eV": {"rev-vdW-DF2": 0.26, "r²SCAN+rVV10": 0.28, "optB88-vdW": 0.27, "RPBE": 0.28, "range": "0.02 eV, 7% of their mean size (0.02 eV without RPBE)"}, "reaction_energy_eV": {"rev-vdW-DF2": -0.02, "r²SCAN+rVV10": -0.03, "optB88-vdW": -0.05, "RPBE": 0.02, "range": "0.07 eV, of values near zero (0.03 eV without RPBE)", "signs": "too near zero to tell"}, "rates": {"about": "By transition-state theory, at kT/h over the highest in free energy of the top and the two sides, with no tunnelling, diffusion or count of equivalent paths. Where two fragments meet, a constant is per site, and is to be multiplied by both coverages. The adsorbate's atoms vibrate harmonically on a rigid slab, with imaginary modes and those under 50 cm⁻¹ raised to that, which understates the entropy of what is loosely bound.", "°C": [200, 300, 400], "forward": {"rev-vdW-DF2_zero_point_change_to_the_top_eV": -0.02, "rev-vdW-DF2_prefactor_over_the_top_at_300_°C_per_s": "1.4e+12", "log10_rate_constant_per_s": {"rev-vdW-DF2": [9.6, 10.0, 10.4], "r²SCAN+rVV10": [9.4, 9.9, 10.2], "optB88-vdW": [9.4, 9.9, 10.3], "RPBE": [9.4, 9.9, 10.2], "range": [0.2, 0.1, 0.2], "range_without_RPBE": [0.2, 0.1, 0.2]}}, "backward": {"rev-vdW-DF2_zero_point_change_to_the_top_eV": -0.01, "rev-vdW-DF2_prefactor_over_the_top_at_300_°C_per_s": "2.7e+12", "log10_rate_constant_per_s": {"rev-vdW-DF2": [9.5, 10.1, 10.4], "r²SCAN+rVV10": [9.3, 9.8, 10.2], "optB88-vdW": [9.1, 9.7, 10.1], "RPBE": [9.8, 10.3, 10.6], "range": [0.7, 0.6, 0.5], "range_without_RPBE": [0.4, 0.4, 0.3]}}}, "in_rev-vdW-DF2": {"apart": {"SiF2I*": "Si to 1 Mo and 1 Si; I to 1 Si", "F*": "F to 1 Si", "SiFI*": "Si to 1 Mo and 1 Si; I to 1 Si"}, "along_the_path": {"before": {"eV_against_the_top_on_the_structures_mesh": -0.27, "parting_F1–Si2_Å": 1.63, "bonded": "Si to 1 Mo and 1 Si; I to 1 Si"}, "top": {"eV_against_the_top_on_the_structures_mesh": 0.0, "parting_F1–Si2_Å": 2.02, "bonded": "F to 1 Si; Si to 1 Mo and 2 Si"}, "after": {"eV_against_the_top_on_the_structures_mesh": -0.33, "parting_F1–Si2_Å": 3.23, "bonded": "F to 1 Si; Si to 1 Mo and 1 Si"}}, "at_the_top": {"bonds_to_the_slab_Å": {"F1–Si(s)": [1.81], "Si2–Mo(s)": [2.43], "Si2–Si(s)": [2.8, 2.82]}, "own_bonds_Å": {"F1–Si2": 2.02, "Si2–F3": 1.61, "Si2–I4": 2.55}, "bader_charge_e": -0.66, "bader_charges_e": {"F1": -0.89, "Si2": 1.48, "F3": -0.86, "I4": -0.39}, "work_function_eV": {"clean": 5.07, "with_it": 5.23}, "d_band_centre_of_the_bonded_atoms_when_clean_eV": -0.1, "largest_move_of_a_slab_atom_Å": 0.2, "wavenumbers_cm-1": "120i 33 42 77 109 180 196 206 248 353 430 835", "structure_Å": "F1 0.00 0.00 1.26; Si2 -2.02 -0.13 1.17; F3 -2.25 0.80 2.46; I4 -2.03 -2.39 2.36; Si(s) 0.20 -0.23 -0.53; Mo(s) -2.26 0.47 -1.17; Si(s) -4.49 -0.87 0.02"}}, "notes_on_the_results": {"doubts": ["SiFI* moves an atom of the slab by 0.87 Å, so it doesn't simply lie on the face as that was cut."]}, "run_times": ["a search for a fragment's poses with the learned potential PET-MAD (64 atoms): 392 s on 16 vCPUs (AMD EPYC).", "a search for a step's saddles with the learned potential PET-MAD (64 atoms): 1,350 s on 16 vCPUs (Intel Xeon).", "rev-vdW-DF2 search for a saddle and its ends in our DFT code, with the learned potential PET-MAD choosing the steps, 2 runs (64 atoms): 350 to 1,009 s each on 16 vCPUs (Intel Xeon).", "rev-vdW-DF2 relaxation of a slab in our DFT code (60 atoms): 35 s on 16 vCPUs (Intel Xeon).", "rev-vdW-DF2 single point on a slab in our DFT code, with a search for lower electronic states, 3 runs (60 to 64 atoms): 17 to 281 s each on 16 vCPUs (AMD EPYC, Intel Xeon).", "r²SCAN+rVV10 single point on a slab in our DFT code, with a search for lower electronic states, 2 runs (60 to 64 atoms): 61 to 74 s each on 16 vCPUs (AMD EPYC).", "optB88-vdW single point on a slab in our DFT code, with a search for lower electronic states, 2 runs (60 to 64 atoms): 24 to 101 s each on 16 vCPUs (AMD EPYC, Intel Xeon).", "RPBE single point on a slab in our DFT code, with a search for lower electronic states, 2 runs (60 to 64 atoms): 34 to 41 s each on 16 vCPUs (Intel Xeon).", "searches for saddles and their ends with a learned potential, and not DFT (64 atoms): 16 s on one shared H100.", "rev-vdW-DF2 force constants of an adsorbate by finite differences in our DFT code (64 atoms): 156 s on 16 vCPUs (AMD EPYC)."]}